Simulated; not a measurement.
{"formula": "Yb2Pd6In13", "space_group": "C2/m", "property": "orbital make-up of the electronic states", "method": {"name": "r²SCAN, with Löwdin's projections of the states", "program": "our DFT code", "known_error": "In our tests on 61 crystals, our DFT code and VASP agreed within 0.05 eV on a centre and 1 point on a share nine times in ten, but another choice of orbitals often changes a share by 10 to 60% of itself, and typically moves a centre by 0.1 eV, or by 0.3 for an early metal's d and 0.7 for a metal's p."}, "notes": ["Our DFT code projects the states on free atoms' orbitals, made orthogonal by Löwdin's method, and our own script averages over energy, so counts and shares are approximate.", "A shell's centre is the mean energy of the middle 80% of its filled states, over all its element's atoms, and its marks are the means around their 10% and 90% points. Its count includes its share of the bonds, so a formally empty shell has one too.", "Energies are from the Fermi level, and states are counted down to −12 eV, or −17 for Yb 5d, In 5s and In 5p. A shell may have gaps between its marks, so its centre is a mean and needn't be a level. Weight in a distant band can pull a mark far out, and the centre too.", "Densities of states are of both spins, and are converged to about 5%, except beside narrow peaks and in dips. Those at the Fermi level are averaged over about 0.1 eV, so beside a steep edge they take in its tail.", "The rest of the states lies in shells that aren't named, such as most elements' outer s, or in no orbital, as between the atoms. Most metals' empty p shells aren't projected on, so their neighbours' counts and shares take in part of that weight.", "The d shell of Yb is wide enough to take in part of the neighbours' states, so its weight in the filled states and at the Fermi level can be too high.", "These states are calculated without spin–orbit coupling, which would split In 5p and Yb 4f.", "The remaining notes are on the crystal's structure and ground state.", "r²SCAN binds trivalent Yb too weakly, by about 0.6 eV for each Yb atom beyond its usual error, and divalent YbCl₂ by 0.4, in our tests against measurement. It also puts Yb's filled 4f levels too high, which narrows the gap of a compound of divalent Yb or closes it."], "caution": "The crystal's structure or ground state is in some doubt; see the notes after the results.", "structure": {"cell": {"a": 16.915, "b": 4.387, "c": 13.451, "beta": 118.73}, "sites": [["Yb", "4i", 0.1773, 0, 0.2715], ["Pd", "4i", 0.1156, 0, 0.9176], ["Pd", "4i", 0.181, 0, 0.7361], ["Pd", "4i", 0.3869, 0, 0.5953], ["In", "2a", 0, 0, 0], ["In", "4i", 0.0012, 0, 0.6722], ["In", "4i", 0.2021, 0, 0.54], ["In", "4i", 0.2987, 0, 0.1235], ["In", "4i", 0.3473, 0, 0.9238], ["In", "4i", 0.4069, 0, 0.4016], ["In", "4i", 0.4882, 0, 0.8274]], "relaxed_in": "r²SCAN", "starting_structure": "a measured one from the Crystallography Open Database"}, "values": {"filled_shells": {"Yb 5d": {"electrons_per_atom": 2.0, "centre_eV": -3.29, "lower_mark_eV": -7.6, "upper_mark_eV": -0.5}, "Yb 4f": {"electrons_per_atom": 13.8, "centre_eV": -0.32, "lower_mark_eV": -0.4, "upper_mark_eV": -0.2}, "Pd 4d": {"electrons_per_atom": 9.3, "centre_eV": -3.42, "lower_mark_eV": -4.7, "upper_mark_eV": -2.2}, "In 5s": {"electrons_per_atom": 1.0, "centre_eV": -5.85, "lower_mark_eV": -8.8, "upper_mark_eV": -1.6}, "In 5p": {"electrons_per_atom": 2.0, "centre_eV": -3.43, "lower_mark_eV": -7.5, "upper_mark_eV": -0.7}}, "states_at_the_fermi_level_per_eV_per_atom": 0.34, "mean_states_per_eV_per_atom_in_ranges_from_the_fermi_level": {"−1.5 to 0 eV": 1.27, "−0.3 to 0 eV": 1.93, "0 to 0.3 eV": 0.29, "0 to 1.5 eV": 0.32}, "shares_at_the_fermi_level_percent": {"In 5p": 40, "Yb 4f": 27, "Pd 4d": 12, "Yb 5d": 9, "In 5s": 9, "the rest": 4}, "states_at_the_fermi_level_per_eV_per_atom_of_its_element": {"Yb 5d": 0.32, "Yb 4f": 0.98, "Pd 4d": 0.14, "In 5s": 0.047, "In 5p": 0.22}}, "ground_state": {"method": "r²SCAN", "program": "our DFT code", "energy_above_hull_meV_per_atom": 10, "magnetic_order": "none"}, "notes_on_the_results": {"notes": ["Within 1.5 eV of the Fermi level the density of states, per eV and atom and averaged over about 0.1 eV, is highest (6.08) at −0.30 eV. It stays above half of that from −0.42 to −0.23 eV. Within 1.5 eV of the Fermi level it is lowest (0.28) at +0.65 eV.", "The remaining notes are on the crystal's structure and ground state.", "Spin–orbit coupling takes the ground state's density of states at the Fermi level from 0.34 to 0.58 per eV per atom. So large a change may come from a sharp peak, and is then unreliable."]}, "run_times": {"this_property": ["Our DFT code, r²SCAN single point with density of states (21 atoms, 9×9×9 k-mesh, 16×16×16 k-mesh for the density of states): 12 min on 16 vCPUs (AMD EPYC)."]}}